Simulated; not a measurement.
{"series": "Responses to fields and strains: ZrO2 with n Sr on cation sites and n anion vacancies, in a cell of 32 formula units, as a (111) film at +2% strain", "what_changes": "the number n", "about": "These values are gathered from the members' own records, and the series may have further members that aren't given here. A pair of members is compared in the methods that have both. The methods disagree on it if two put it in opposite orders, each by more than any stated margin, and it's otherwise too close to tell if one is within that margin. Signs are counted likewise. A percentage is null where the mean size is within the margin. Agreement between methods doesn't show that they're right.", "quantities": [{"quantity": "the polar phase's static permittivity normal to the film", "methods_and_checks": ["DFT, for one domain at 0 K, from structures that the learned potential PET-MAD proposed. Each functional has its own relaxations. Against measurements, the static permittivity of stress-free cells in r²SCAN+rVV10 had errors of −31 to +145% (8 values) in HfO2 and its alloys and −11 to +27% (6 values) in ZrO2 and its alloys."], "members": [{"member": "n = 0 (Zr32O64)", "r²SCAN+rVV10": 26.5, "r²SCAN": 27.6, "PBEsol": 27.9, "LDA": 25.9}, {"member": "n = 1 (Zr31SrO63)", "r²SCAN+rVV10": 27.2, "r²SCAN": 28.1, "PBEsol": 28.5, "LDA": 27.2}, {"member": "n = 2 (Zr30Sr2O62)", "note": "No value in r²SCAN+rVV10. It relaxed to a structure nearer to the tetragonal phase."}], "agreement": {"margin": 0.3, "all methods": {"on_each_member's_sign": {"agree": 2, "disagree": 0}, "on_each_pair's_order": {"agree": 1, "disagree": 0}}, "r²SCAN against r²SCAN+rVV10": {"on_each_member's_sign": {"agree": 2, "disagree": 0}, "on_each_pair's_order": {"agree": 1, "disagree": 0}, "mean_difference": 1.0, "mean_absolute_difference_as_percent_of_the_mean_size": 3.7, "mean_absolute_difference_in_changes_between_members_as_percent_of_their_mean_size": 28.6}, "PBEsol against r²SCAN+rVV10": {"on_each_member's_sign": {"agree": 2, "disagree": 0}, "on_each_pair's_order": {"agree": 1, "disagree": 0}, "mean_difference": 1.35, "mean_absolute_difference_as_percent_of_the_mean_size": 5.0, "mean_absolute_difference_in_changes_between_members_as_percent_of_their_mean_size": 14.3}, "LDA against r²SCAN+rVV10": {"on_each_member's_sign": {"agree": 2, "disagree": 0}, "on_each_pair's_order": {"agree": 1, "disagree": 0}, "mean_difference": -0.3, "mean_absolute_difference_as_percent_of_the_mean_size": 1.1, "mean_absolute_difference_in_changes_between_members_as_percent_of_their_mean_size": 85.7}}}, {"quantity": "the polar phase's e33, in C/m²", "methods_and_checks": ["DFT, for one domain at 0 K, from structures that the learned potential PET-MAD proposed. Each functional has its own relaxations. Signs are for an axis along the polarisation, as counted from the fluorite structure. This quantity wasn't checked against measurements in HfO2 or ZrO2."], "members": [{"member": "n = 0 (Zr32O64)", "r²SCAN+rVV10": -1.62, "r²SCAN": -1.57, "PBEsol": -1.53, "LDA": -1.61}, {"member": "n = 1 (Zr31SrO63)", "r²SCAN+rVV10": -1.44, "r²SCAN": -1.37, "PBEsol": -1.33, "LDA": -1.44}, {"member": "n = 2 (Zr30Sr2O62)", "note": "No value in r²SCAN+rVV10. It relaxed to a structure nearer to the tetragonal phase."}], "agreement": {"margin": 0.015, "all methods": {"on_each_member's_sign": {"agree": 2, "disagree": 0}, "on_each_pair's_order": {"agree": 1, "disagree": 0}}, "r²SCAN against r²SCAN+rVV10": {"on_each_member's_sign": {"agree": 2, "disagree": 0}, "on_each_pair's_order": {"agree": 1, "disagree": 0}, "mean_difference": 0.06, "mean_absolute_difference_as_percent_of_the_mean_size": 3.9, "mean_absolute_difference_in_changes_between_members_as_percent_of_their_mean_size": 11.1}, "PBEsol against r²SCAN+rVV10": {"on_each_member's_sign": {"agree": 2, "disagree": 0}, "on_each_pair's_order": {"agree": 1, "disagree": 0}, "mean_difference": 0.1, "mean_absolute_difference_as_percent_of_the_mean_size": 6.5, "mean_absolute_difference_in_changes_between_members_as_percent_of_their_mean_size": 11.1}, "LDA against r²SCAN+rVV10": {"on_each_member's_sign": {"agree": 2, "disagree": 0}, "on_each_pair's_order": {"agree": 1, "disagree": 0}, "mean_difference": 0.005, "mean_absolute_difference_as_percent_of_the_mean_size": 0.3, "mean_absolute_difference_in_changes_between_members_as_percent_of_their_mean_size": 5.6}}}, {"quantity": "the polar phase's d33 with its plane clamped, in pm/V", "methods_and_checks": ["DFT, for one domain at 0 K, from structures that the learned potential PET-MAD proposed. Each functional has its own relaxations. Signs are for an axis along the polarisation, as counted from the fluorite structure. This quantity wasn't checked against measurements in HfO2 or ZrO2."], "members": [{"member": "n = 0 (Zr32O64)", "r²SCAN+rVV10": -1.13, "r²SCAN": -1.21, "PBEsol": -0.85, "LDA": -0.52}, {"member": "n = 1 (Zr31SrO63)", "r²SCAN+rVV10": -0.79, "r²SCAN": -1.07, "PBEsol": -0.52, "LDA": 0.5}, {"member": "n = 2 (Zr30Sr2O62)", "note": "No value in r²SCAN+rVV10. It relaxed to a structure nearer to the tetragonal phase."}], "agreement": {"margin": 0.05, "all methods": {"on_each_member's_sign": {"agree": 1, "disagree": 1}, "on_each_pair's_order": {"agree": 1, "disagree": 0}}, "r²SCAN against r²SCAN+rVV10": {"on_each_member's_sign": {"agree": 2, "disagree": 0}, "on_each_pair's_order": {"agree": 1, "disagree": 0}, "mean_difference": -0.18, "mean_absolute_difference_as_percent_of_the_mean_size": 18.8, "mean_absolute_difference_in_changes_between_members_as_percent_of_their_mean_size": 58.8}, "PBEsol against r²SCAN+rVV10": {"on_each_member's_sign": {"agree": 2, "disagree": 0}, "on_each_pair's_order": {"agree": 1, "disagree": 0}, "mean_difference": 0.275, "mean_absolute_difference_as_percent_of_the_mean_size": 28.6, "mean_absolute_difference_in_changes_between_members_as_percent_of_their_mean_size": 2.9}, "LDA against r²SCAN+rVV10": {"on_each_member's_sign": {"agree": 1, "disagree": 1}, "on_each_pair's_order": {"agree": 1, "disagree": 0}, "mean_difference": 0.95, "mean_absolute_difference_as_percent_of_the_mean_size": 99.0, "mean_absolute_difference_in_changes_between_members_as_percent_of_their_mean_size": 200.0}}}, {"quantity": "the tetragonal phase's static permittivity normal to the film, with its fourfold axis at about 55° to the film's normal", "methods_and_checks": ["DFT, for one domain at 0 K, from structures that the learned potential PET-MAD proposed. Each functional has its own relaxations. Against measurements, the static permittivity of stress-free cells in r²SCAN+rVV10 had errors of −31 to +145% (8 values) in HfO2 and its alloys and −11 to +27% (6 values) in ZrO2 and its alloys."], "members": [{"member": "n = 0 (Zr32O64)", "r²SCAN+rVV10": 32.8, "r²SCAN": 33.8, "PBEsol": 34.2, "LDA": 31.1}, {"member": "n = 1 (Zr31SrO63)", "note": "In every method the tetragonal cell has distorted with the cell's own period, and only 33 to 44% of the Hf and Zr that could have eight bonds keep them. That can halve its permittivity.", "r²SCAN+rVV10": 28.1, "r²SCAN": 29.6, "PBEsol": 28.4, "LDA": 26.6}, {"member": "n = 2 (Zr30Sr2O62)", "note": "In r²SCAN+rVV10, r²SCAN and PBEsol the tetragonal cell has distorted with the cell's own period, and only 22 to 71% of the Hf and Zr that could have eight bonds keep them. That can halve its permittivity. The tetragonal phase's ions don't respond linearly to fields of ±1 MV/cm in r²SCAN+rVV10, so its linear values may hold only for much smaller ones. The tetragonal phase's atoms moved further after its cell was relaxed, which leaves a stress of 0.9 GPa in PBEsol.", "r²SCAN+rVV10": 26.7, "r²SCAN": 25.3, "PBEsol": 25.4, "LDA": 26.2}], "agreement": {"margin": 0.3, "all methods": {"on_each_member's_sign": {"agree": 3, "disagree": 0}, "on_each_pair's_order": {"agree": 3, "disagree": 0}}, "r²SCAN against r²SCAN+rVV10": {"on_each_member's_sign": {"agree": 3, "disagree": 0}, "on_each_pair's_order": {"agree": 3, "disagree": 0}, "mean_difference": 0.367, "mean_absolute_difference_as_percent_of_the_mean_size": 4.5, "mean_absolute_difference_in_changes_between_members_as_percent_of_their_mean_size": 47.5}, "PBEsol against r²SCAN+rVV10": {"on_each_member's_sign": {"agree": 3, "disagree": 0}, "on_each_pair's_order": {"agree": 3, "disagree": 0}, "mean_difference": 0.133, "mean_absolute_difference_as_percent_of_the_mean_size": 3.4, "mean_absolute_difference_in_changes_between_members_as_percent_of_their_mean_size": 44.3}, "LDA against r²SCAN+rVV10": {"on_each_member's_sign": {"agree": 3, "disagree": 0}, "on_each_pair's_order": {"agree": 3, "disagree": 0}, "mean_difference": -1.23, "mean_absolute_difference_as_percent_of_the_mean_size": 4.2, "mean_absolute_difference_in_changes_between_members_as_percent_of_their_mean_size": 19.7}}}, {"quantity": "the monoclinic phase's static permittivity normal to the film, with its long axis (when stress-free) at about 55° to the film's normal, its twofold axis at about 55° to the film's normal and the normal within its obtuse angle", "methods_and_checks": ["DFT, for one domain at 0 K, from structures that the learned potential PET-MAD proposed. Each functional has its own relaxations. Against measurements, the static permittivity of stress-free cells in r²SCAN+rVV10 had errors of −31 to +145% (8 values) in HfO2 and its alloys and −11 to +27% (6 values) in ZrO2 and its alloys."], "members": [{"member": "n = 0 (Zr32O64)", "r²SCAN+rVV10": 22.0, "r²SCAN": 22.4, "PBEsol": 22.8, "LDA": 21.4}, {"member": "n = 1 (Zr31SrO63)", "r²SCAN+rVV10": 22.3, "r²SCAN": 22.8, "PBEsol": 23.1, "LDA": 21.5}, {"member": "n = 2 (Zr30Sr2O62)", "r²SCAN+rVV10": 21.5, "r²SCAN": 21.9, "PBEsol": 22.2, "LDA": 20.8}], "agreement": {"margin": 0.2, "all methods": {"on_each_member's_sign": {"agree": 3, "disagree": 0}, "on_each_pair's_order": {"agree": 2, "disagree": 0, "too_close_to_tell": 1}}, "r²SCAN against r²SCAN+rVV10": {"on_each_member's_sign": {"agree": 3, "disagree": 0}, "on_each_pair's_order": {"agree": 3, "disagree": 0}, "mean_difference": 0.433, "mean_absolute_difference_as_percent_of_the_mean_size": 2.0, "mean_absolute_difference_in_changes_between_members_as_percent_of_their_mean_size": 12.5}, "PBEsol against r²SCAN+rVV10": {"on_each_member's_sign": {"agree": 3, "disagree": 0}, "on_each_pair's_order": {"agree": 3, "disagree": 0}, "mean_difference": 0.767, "mean_absolute_difference_as_percent_of_the_mean_size": 3.5, "mean_absolute_difference_in_changes_between_members_as_percent_of_their_mean_size": 12.5}, "LDA against r²SCAN+rVV10": {"on_each_member's_sign": {"agree": 3, "disagree": 0}, "on_each_pair's_order": {"agree": 2, "disagree": 0, "too_close_to_tell": 1}, "mean_difference": -0.7, "mean_absolute_difference_as_percent_of_the_mean_size": 3.2, "mean_absolute_difference_in_changes_between_members_as_percent_of_their_mean_size": 25.0}}}]}